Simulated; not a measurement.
{"formula": "MgCdTe2", "space_group": "I-42d", "property": "point defect", "of": {"defect": "Li on Cd's site"}, "method": {"name": "HSE06 supercell at one k-point, with the atoms held where r²SCAN+rVV10 left them after a search in PBEsol, and corrected for its size", "program": "VASP 6.6.1, with our DFT code for the band gap and the permittivities, and pydefect 0.10.1 for the correction", "known_error": "Only two deep acceptors' levels were checked, which were 0.06 and 0.13 eV deeper than measured; it binds localised holes less deeply than our study in r²SCAN, by up to 2 eV in the widest gaps."}, "notes": ["Charges from +1 to −1 were calculated, in a supercell of 48 atoms whose images lie 12.1 Å apart. There, at one mean-value k-point, away from Γ, VASP relaxed eight defect structures with PBEsol, and then, with r²SCAN+rVV10, the best at each charge that the defect held. A relaxation stops, often at its first step in the second functional, once it is predicted to gain under 4 meV more in the first or 8 meV in the second, and that gain is counted. One that runs out of steps may have up to 50 meV left. The size correction (after Kumagai and Oba) uses a static permittivity of 8.6 to 8.7 by axis.", "This Li has no valence electron left to give once the defect's charge is −1, so at +1 the further holes are on the host's atoms, some of which may have formed a new bond. Only the nearest neighbours are listed, so longer bonds may be left out.", "The remaining notes are on the crystal's structure and ground state.", "The gap in r²SCAN+rVV10 is typically 20 to 30% too narrow, by our tests.", "With spin–orbit coupling a gap in r²SCAN+rVV10 is usually too narrow, so it needn't be nearer the real one than the gap without."], "caution": "Some of these results are doubtful; see the notes after them.", "structure": {"cell": {"a": 6.471, "c": 12.977}, "sites": [["Mg", "4a", 0, 0, 0], ["Cd", "4b", 0, 0, 0.5], ["Te", "8d", 0.2441, 0.25, 0.125]], "relaxed_in": "r²SCAN+rVV10", "starting_structure": "a calculated one from the Materials Project"}, "values": {"host_band_gap_eV": 2.45, "stable_charges": null, "transition_levels": [{"charges": "+1/-1", "above_valence_band_eV": null, "below_conduction_band_eV": null}]}, "ground_state": {"method": "r²SCAN+rVV10", "program": "our DFT code", "energy_above_hull_meV_per_atom": 3, "magnetic_order": "none"}, "notes_on_the_results": {"notes": ["VASP then ran HSE06 on four of the defect's structures and on the perfect cell, with the atoms held. Those are the states that were stable in r²SCAN or might become so, and the hybrid hasn't tested any other charge. The valence-band top is the perfect cell's highest level, moved by r²SCAN's step from its k-point to the true top, and the gap of 2.5 eV is HSE06's by our DFT code. These values leave out spin–orbit coupling, which narrows the ground state's gap by 0.26 eV.", "As the Fermi level rises through the gap, the defect's charge seems to go from +1 to −1. (+1/−1) isn't settled: at a charge of 0, the study in r²SCAN, with self-interaction taken out, traps its hole, and the hybrid binds it less than that study does, and by under 0.6 eV if at all, on a structure from that study. Whatever that state's energy, the charges +1 and −1 cross 0.21 eV above the valence-band top and 2.24 eV below the conduction-band bottom, so the acceptor level is at least that deep. The charge of +1 may not be stable at all, since the state at a charge of 0 may lie lower.", "Counting from the valence-band top, the study from r²SCAN+rVV10's energies, in the same gap, has (0/−1) at 0.37 eV. That study's energy at a charge of 0 isn't plain r²SCAN's, whose self-interaction tends to spread a carrier. The trapped hole's energy is taken from its orbital, as calculated in the same structure without that carrier.", "At a charge of −1, it has 4 Te at 2.74 Å, where Cd had 4 Te at 2.83 Å. At a charge of +1, it has 4 Te at 2.63 to 2.81 Å, where Cd had 4 Te at 2.83 Å, and lies 0.6 Å off the site, and 2 Te atoms have moved 0.9 to 1.0 Å off their sites.", "With self-interaction taken out, the study in r²SCAN traps a hole 0.37 eV from the valence-band top, at a charge of 0. Methods can differ by half an eV or more on such a carrier, even on one structure.", "These further numbers aren't settled. A state at a charge of 0 isn't counted, since a carrier is bound less than in r²SCAN with its self-interaction taken out. If it is counted, then by HSE06's own states, at +1, 0 and −1, the metastable (0/−1) lies 0.07 eV above the valence-band top. At a charge of 0 another structure lies 0.05 eV lower, but there a carrier has a wide orbital, which in so small a cell gains too much by exchange with itself.", "No starting structure put a second hole into the first one's distortion, so a state with two may lie lower than any here, which would deepen its level or add one.", "HSE06 often makes so wide a gap too narrow, by a few tenths of an eV or, in the widest, by over 2 eV, so levels may lie further from one edge or both than is given, and one just inside the true gap may be missed."]}, "run_times": {"this_property": ["Our DFT code, r²SCAN single point, 2 runs (8 atoms): 8 s (32 k-points) and 11 s (147 k-points) on 4 vCPUs (AMD EPYC).", "Our DFT code, r²SCAN single point with band energies, 3 runs (8 atoms): from 6 s (32 k-points, bands at 3 k-points) to 11 s (32 k-points, bands at 39 k-points) on 4 vCPUs (AMD EPYC), summing to 27 s.", "Our DFT code, HSE06 single point (8 atoms, 32 k-points): 25 s on 16 vCPUs (AMD EPYC).", "Our DFT code, r²SCAN DFPT Γ-point phonons, permittivity and Born charges with their ground state (8 atoms, 75 k-points, further k-points of its own for the field's response): 50 s on 16 vCPUs (AMD EPYC).", "pydefect, finite-size charge corrections, 13 runs: 2 s each on 4 vCPUs, summing to 26 s.", "Its runs, timed or not, include those on the perfect crystal, and the semilocal search for the defect's structures."]}}